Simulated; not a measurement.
{"formula": "CsDySiS4", "space_group": "P2_12_12_1", "property": "band gap", "method": {"name": "HSE06, without phonons or spin–orbit coupling", "program": "our DFT code", "known_error": "In our tests on six semiconductors with 4f electrons in the core, HSE06's gap was narrower than the measured one, mostly an edge of absorption, by 0.35 eV on average and by up to 0.6."}, "notes": ["HSE06's band edges were sought on its k-mesh, at points where the ground state's bands lie at or near their edges, and where its own levels pointed to a narrower gap. So a place that symmetry doesn't fix is usually taken from those bands, and is only rough.", "Real 4f levels can lie within the gap, and absorb light below it.", "Coordinates of k are in the reciprocal axes of the conventional cell.", "The remaining notes are on the crystal's structure and ground state.", "Dy is calculated as trivalent, with its 4f electrons held in the core, so their moment and levels are left out. Its PAW file is pslibrary's, regenerated with an added f projector that was set by agreement with VASP."], "values": {"band_gap_eV": 3.92, "gap_type": "indirect, but nearly direct", "valence_top_at": "near k = (0.33, 0, 0)", "conduction_bottom_at": "zone-boundary point k = (0.5, 0, 0.5)", "least_direct_gap_eV": 3.95, "least_direct_gap_at": "zone-boundary point k = (0.5, 0, 0.5)"}, "structure": {"cell": {"a": 6.3, "b": 6.656, "c": 17.561}, "sites": [["Cs", "4a", -0.0009, 0.0102, 0.0313], ["Dy", "4a", 0.2074, 0.5178, 0.7281], ["Si", "4a", 0.21, 0.0201, 0.3332], ["S", "4a", 0.0556, 0.5155, 0.0949], ["S", "4a", 0.0657, 0.7471, 0.8539], ["S", "4a", 0.1036, 0.2458, 0.8449], ["S", "4a", 0.109, 0.0742, 0.22]], "relaxed_in": "r²SCAN+rVV10", "starting_structure": "a measured one from the Crystallography Open Database"}, "ground_state": {"method": "r²SCAN+rVV10", "program": "our DFT code", "energy_above_hull_meV_per_atom": 0, "band_gap_eV": 3.26, "magnetic_order_without_4f_moments": "none"}, "notes_on_the_results": {"notes": ["At their nearest, the two edges' k-points lie 0.24 Å⁻¹ apart.", "The remaining notes are on the crystal's structure and ground state.", "An estimate puts this formula's other structure higher. It rests on a stored DFT result in our DFT code's r²SCAN, shifted by a fit to the scale of our DFT code's r²SCAN+rVV10. Only the shift depends on a structure that a learned potential relaxed."]}, "run_times": {"this_property": ["Our DFT code, HSE06 single point with band energies (28 atoms, 8 k-points, bands at 6 k-points): 3.5 min on 32 vCPUs (AMD EPYC)."]}}